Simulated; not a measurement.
{"formula": "Tl2PbZrS4", "space_group": "C2/c", "property": "Seebeck coefficient against doping and temperature", "of": {"carriers": "electrons"}, "method": {"name": "Boltzmann equation at a constant relaxation time, on r²SCAN's bands with spin–orbit coupling and without rVV10", "program": "The DFT code and BoltzTraP2 26.3.1", "known_error": "In our tests on 18 doped crystals with gaps under 1 eV in r²SCAN, it missed 76 measured coefficients by 24 μV/K in the median, and nine in ten by under 100."}, "notes": ["BoltzTraP2 interpolated the bands from 196 k-points that symmetry leaves distinct, and misses further points near the edges by about 2 meV.", "Each mass is that of one parabolic band with as many electrons and the same conductivity or Seebeck coefficient. Those are of the electrons alone, and count the undoped crystal's own among them.", "The values without an axis are for grains of all orientations side by side. In so low a symmetry the axes are the conductivity's principal ones, which are found anew at each doping and temperature.", "While one sign of carrier conducts, the coefficient depends on how the relaxation time changes with energy, and not on its length. The second set of values has scattering in proportion to the density of states, which in doped crystals missed measurements by more, nearly always falling short, and sometimes had the wrong sign.", "Doping only moves the Fermi level in the static crystal's bands, which is crude at 10²¹ per cm³. Phonon drag and polarons are left out, and whether the crystal can be so doped or so heated isn't calculated.", "The remaining notes are on the crystal's structure and ground state.", "Without spin–orbit coupling, the gap in r²SCAN+rVV10 of a compound of Pb, Bi or Po can be far wider than the real one, as it is in PbTe and Bi₂Te₃.", "With spin–orbit coupling a gap in r²SCAN+rVV10 is usually too narrow, so it needn't be nearer the real one than the gap without."], "caution": "Some of these results are doubtful; see the notes after them.", "values": {"net_doping_per_cm3": [1e+18, 1e+19, 1e+20, 1e+21], "seebeck_coefficient_microvolt_per_K": {"300 K": [-367, -181, -54, -20], "600 K": [-461, -267, -109, -38], "900 K": [-511, -331, -160, -56]}, "seebeck_coefficient_with_scattering_by_density_of_states_microvolt_per_K": {"300 K": [-316, -137, -24, 25], "600 K": [-403, -211, -47, 50], "900 K": [-443, -259, -79, 51]}, "seebeck_coefficient_by_axis_microvolt_per_K": {"best conducting": {"300 K": [-367, -180, -54, -20], "600 K": [-460, -266, -108, -35], "900 K": [-513, -328, -156, -51]}, "second": {"300 K": [-366, -179, -51, -32], "600 K": [-458, -264, -108, -54], "900 K": [-512, -331, -164, -72]}, "third": {"300 K": [-370, -184, -57, -4], "600 K": [-465, -272, -113, -23], "900 K": [-506, -335, -162, -46]}}, "conductivity_over_relaxation_time_1e18_per_ohm_m_s": {"300 K": [0.075, 0.74, 6.5, 30], "600 K": [0.07, 0.69, 6.0, 27], "900 K": [0.061, 0.59, 5.1, 23]}, "conductivity_over_relaxation_time_by_axis_1e18_per_ohm_m_s": {"best conducting": {"300 K": [0.11, 1.0, 9.0, 40], "600 K": [0.098, 0.96, 8.4, 36], "900 K": [0.085, 0.82, 7.1, 31]}, "second": {"300 K": [0.064, 0.62, 5.3, 28], "600 K": [0.058, 0.57, 4.9, 25], "900 K": [0.051, 0.49, 4.2, 21]}, "third": {"300 K": [0.056, 0.56, 5.2, 21], "600 K": [0.054, 0.53, 4.8, 20], "900 K": [0.048, 0.47, 4.1, 17]}}, "undoped_seebeck_coefficient_microvolt_per_K": {"600 K": -20, "900 K": -7}, "undoped_seebeck_coefficient_with_scattering_by_density_of_states_microvolt_per_K": {"600 K": -83, "900 K": -60}, "undoped_seebeck_coefficient_by_axis_microvolt_per_K": {"best conducting": {"600 K": 72, "900 K": 61}, "second": {"600 K": -131, "900 K": -86}, "third": {"600 K": -53, "900 K": -36}}, "undoped_conductivity_over_relaxation_time_1e18_per_ohm_m_s": {"600 K": 0.00034, "900 K": 0.012}, "undoped_conductivity_over_relaxation_time_by_axis_1e18_per_ohm_m_s": {"best conducting": {"600 K": 0.00045, "900 K": 0.016}, "second": {"600 K": 0.00029, "900 K": 0.011}, "third": {"600 K": 0.00027, "900 K": 0.0097}}, "undoped_carriers_of_each_sign_per_cm3": {"600 K": 2500000000000000.0, "900 K": 1e+17}, "fermi_level_above_the_conduction_band_bottom_eV": {"300 K": [-0.04, 0.03, 0.19, 0.49], "600 K": [-0.15, -0.02, 0.17, 0.47], "900 K": [-0.28, -0.1, 0.13, 0.43]}, "conductivity_mass_in_electron_masses": {"300 K": [0.38, 0.38, 0.43, 0.95], "600 K": [0.4, 0.41, 0.47, 1.1], "900 K": [0.47, 0.48, 0.55, 1.2]}, "seebeck_mass_in_electron_masses": {"300 K": [0.37, 0.38, 0.39, 0.66], "600 K": [0.39, 0.39, 0.43, 0.64], "900 K": [0.43, 0.43, 0.48, 0.63]}, "highest_power_factor_over_relaxation_time_1e10_W_per_m_K2_s": {"300 K": 2.5, "600 K": 7.4, "900 K": 14}, "doping_at_that_power_factor_per_cm3": {"300 K": 2e+19, "600 K": 3e+20, "900 K": 2e+20}, "seebeck_coefficient_at_that_power_factor_microvolt_per_K": {"300 K": -135, "600 K": -74, "900 K": -129}, "with_a_coefficient_of_at_least_100_microvolt_per_K": {"highest_power_factor_over_relaxation_time_1e10_W_per_m_K2_s": {"600 K": 7.2}, "doping_at_that_power_factor_per_cm3": {"600 K": 8e+19}, "seebeck_coefficient_at_that_power_factor_microvolt_per_K": {"600 K": -119}}, "gap_of_these_bands_eV": 0.93}, "structure": {"cell": {"a": 15.431, "b": 8.226, "c": 6.776, "beta": 109.09}, "sites": [["Tl", "8f", 0.2492, 0.1257, 0.2324], ["Pb", "4e", 0, 0.8767, 0.25], ["Zr", "4e", 0, 0.3778, 0.25], ["S", "8f", 0.0971, 0.396, 0.0024], ["S", "8f", 0.107, 0.1606, 0.4651]], "relaxed_in": "r²SCAN+rVV10", "starting_structure": "a measured one from the Crystallography Open Database"}, "ground_state": {"method": "r²SCAN+rVV10", "program": "dft", "energy_above_hull_meV_per_atom": 0, "magnetic_order": "none"}, "notes_on_the_results": {"notes": ["The undoped crystal's own electrons and holes change the coefficient by 10 μV/K or more up to 10¹⁸ per cm³ at 900 K, and the second set's often at heavier doping and lower temperature too. Those values hang on the gap, and on giving electrons and holes the same relaxation time. r²SCAN usually makes a gap too narrow. HSE06 gives these bands a gap of 1.19 eV.", "The bands have a gap of 0.93 eV, against a gap of 1.16 eV without spin–orbit coupling.", "Within 0.3 eV of their bottom, the conduction bands have minima at Γ (one valley) and at the zone-boundary point k = (0, 0, 0.5) (one valley, 0.29 eV higher). Here k is in the reciprocal axes of the conventional cell. Valleys with a barrier of under 15 meV between them count as one.", "The undoped values hang on the gap, and the coefficient above all on the assumption that electrons and holes have the same relaxation time. At 600 K they hold only for a perfect crystal, since a real one's defects can outnumber so few carriers. At 300 K the gap is too wide for the sums to give them.", "The highest power factor is sought among the dopings of 10¹⁷ to 10²¹ per cm³ that give the coefficient the carriers' own sign, and leave the Fermi level within 0.5 eV of the gap. At 600 K its coefficient is under 100 μV/K in size, so the carriers' own conduction of heat would leave a poor thermoelectric."]}, "run_times": {"this_property": ["r²SCAN single point (16 atoms, 24 k-points): 10 s on 4 vCPUs (AMD EPYC).", "r²SCAN single point (16 atoms, 120 k-points): 13 s on 16 vCPUs (AMD EPYC).", "r²SCAN single point with band energies (16 atoms, 24 k-points, bands at 76 k-points): 10 s on 16 vCPUs (AMD EPYC).", "r²SCAN single point with band energies, 2 runs (16 atoms, 24 k-points): 10 s (bands at 11 k-points) and 15 s (bands at 22 k-points) on 4 vCPUs (AMD EPYC).", "r²SCAN+SOC single point with band energies, 3 runs (16 atoms, 24 k-points): from 31 s (bands at 37 k-points) to 76 s (bands at 108 k-points) on 16 vCPUs (AMD EPYC), summing to 2.5 min.", "BoltzTraP2, band interpolation and Boltzmann transport (16 atoms, 11 bands, 196 irreducible k-points): 5 s on 4 vCPUs (AMD EPYC).", "BoltzTraP2, band interpolation and search for valleys (16 atoms, 11 bands, 196 irreducible k-points): 2 s on 4 vCPUs (Intel Xeon).", "Together these used 50 vCPU-minutes."]}}